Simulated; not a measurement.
{"formula": "AgMnOTe", "space_group": "P4/nmm", "property": "orbital make-up of the electronic states", "method": {"name": "r²SCAN, with Löwdin's projections of the states", "program": "our DFT code", "known_error": "In our tests on 61 crystals, our DFT code and VASP agreed within 0.05 eV on a centre and 1 point on a share nine times in ten, but another choice of orbitals often changes a share by 10 to 60% of itself, and typically moves a centre by 0.1 eV, or by 0.3 for an early metal's d and 0.7 for a metal's p."}, "notes": ["Our DFT code projects the states on free atoms' orbitals, made orthogonal by Löwdin's method, and our own script averages over energy, so counts and shares are approximate.", "A shell's centre is the mean energy of the middle 80% of its filled states, over all its element's atoms, and its marks are the means around their 10% and 90% points. Its count includes its share of the bonds, so a formally empty shell has one too.", "What a shell has below the lowest energy that is counted, as in the 2s bands of N, O and F, is left out, so its count can be short.", "Energies are from the Fermi level, and states are counted down to −12 eV, or −17 for Te 5s. A shell may have gaps between its marks, so its centre is a mean and needn't be a level. Weight in a distant band can pull a mark far out, and the centre too.", "Densities of states are of both spins, and are converged to about 5%, except beside narrow peaks and in dips. Those at the Fermi level are averaged over about 0.1 eV, so beside a steep edge they take in its tail.", "The rest of the states lies in shells that aren't named, such as most elements' outer s, or in no orbital, as between the atoms. Most metals' empty p shells aren't projected on, so their neighbours' counts and shares take in part of that weight.", "These states are calculated without spin–orbit coupling, which would split Te 5p.", "The remaining notes are on the crystal's structure and ground state.", "r²SCAN can give a metal moments that are too large, or that the real one lacks, and can choose the wrong order."], "structure": {"origin_choice": 2, "cell": {"a": 3.959, "c": 10.152}, "sites": [["Ag", "2c", 0.25, 0.25, 0.3677], ["Mn", "2c", 0.25, 0.25, 0.9566], ["O", "2a", 0.75, 0.25, 0], ["Te", "2c", 0.25, 0.25, 0.6764]], "relaxed_in": "r²SCAN", "starting_structure": "a calculated one from the Open Quantum Materials Database"}, "values": {"filled_shells": {"Ag 4d": {"electrons_per_atom": 9.8, "centre_eV": -4.29, "lower_mark_eV": -5.2, "upper_mark_eV": -3.0}, "Mn 3d": {"electrons_per_atom": 5.1, "centre_eV": -3.42, "lower_mark_eV": -6.2, "upper_mark_eV": -1.3}, "O 2p": {"electrons_per_atom": 5.2, "centre_eV": -5.12, "lower_mark_eV": -7.0, "upper_mark_eV": -2.2}, "Te 5s": {"electrons_per_atom": 1.9, "centre_eV": -11.31, "lower_mark_eV": -11.8, "upper_mark_eV": -7.6}, "Te 5p": {"electrons_per_atom": 4.7, "centre_eV": -2.72, "lower_mark_eV": -5.3, "upper_mark_eV": -0.6}}, "states_at_the_fermi_level_per_eV_per_atom": 0.22, "mean_states_per_eV_per_atom_in_ranges_from_the_fermi_level": {"−1.5 to 0 eV": 0.47, "−0.3 to 0 eV": 0.24, "0 to 0.3 eV": 0.23, "0 to 1.5 eV": 0.19}, "shares_at_the_fermi_level_percent": {"Te 5p": 46, "Mn 3d": 24, "O 2p": 15, "Ag 4d": 9, "Te 5s": 1, "the rest": 5}, "states_at_the_fermi_level_per_eV_per_atom_of_its_element": {"Ag 4d": 0.08, "Mn 3d": 0.22, "O 2p": 0.13, "Te 5s": 0.007, "Te 5p": 0.42}}, "ground_state": {"method": "r²SCAN", "program": "our DFT code", "energy_above_hull_meV_per_atom": 81, "magnetic_order": "antiferromagnetic"}, "notes_on_the_results": {"notes": ["Within 1.5 eV of the Fermi level the density of states, per eV and atom and averaged over about 0.1 eV, is highest (0.81) at −0.80 eV. It stays above half of that from −1.18 to −0.38 eV. Within 1.5 eV of the Fermi level it is lowest (0.082) at the upper end of that range.", "The remaining notes are on the crystal's structure and ground state.", "The crystal's relaxation began in space group Aem2 with 8 atoms in the primitive cell, and ended within 0.03 Å of the higher symmetry of space group P4/nmm."]}, "run_times": {"this_property": ["Our DFT code, r²SCAN single point with density of states (8 atoms, 324 k-points, 2,023-point k-mesh for the density of states, spin-polarised): 1.9 min on 16 vCPUs (AMD EPYC)."]}}